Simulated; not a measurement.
{"formula": "BaSnSi3O9", "space_group": "P-6c2", "property": "surface energy and band edges", "of": {"face": "(1 1 -2 1)", "terminations": ["half a plane of O, with O at 0.18 Å beneath it as cut", "half a plane of O, with Si at 0.43 Å beneath it as cut"]}, "method": {"name": "r²SCAN on a slab", "program": "dft"}, "notes": ["The cut leaves half of one plane on each side, and a face that ends in a whole plane can have very different values.", "The slab's two sides differ, so its energy and stress are their means, and any pair of numbers is in the order of the terminations.", "The slab is bare and stoichiometric. A learned potential (PET-OMat) chose its cut.", "The values leave out spin–orbit coupling.", "The remaining notes are on the crystal's structure and ground state.", "The gap in r²SCAN is typically 20 to 30% too narrow, by our tests."], "caution": "Some of these results are doubtful; see the notes after them.", "structure": {"cell": {"a": 6.753, "c": 9.888}, "sites": [["Ba", "2a", 0, 0, 0], ["Sn", "2c", "1/3", "2/3", 0], ["Si", "6k", 0.4479, 0.0503, 0.25], ["O", "6k", 0.4173, 0.2774, 0.25], ["O", "12l", 0.0873, 0.41, 0.1144]], "relaxed_in": "r²SCAN", "starting_structure": "a measured one from the Crystallography Open Database", "slab": {"atoms": 168, "thickness_A": 19.2, "surface_cell": {"a": 11.7, "b": 11.97, "gamma": 60.8}}}, "values": {"mean_surface_energy_J_per_m2": null, "ionisation_energy_eV": null, "electron_affinity_eV": null}, "ground_state": {"method": "r²SCAN", "program": "dft", "energy_above_hull_meV_per_atom": 0, "magnetic_order": "none"}, "notes_on_the_results": {"notes": ["As cut, the slab has an electric field inside, from a polar cut or from charge that passes between its sides, and it wasn't relaxed. Another termination of this face needn't have one. Such a field tilts a slab's levels, and makes its energy depend on its thickness. So its figures are unreliable, and none is given as a value.", "The cut breaks 4.1 Ba–O (2.77 Å), 4.1 Sn–O (2.04 Å) and 3.3 Si–O (1.64 to 1.65 Å) bonds per nm², besides 5.7 Ba–O (3.50 Å) contacts, for the two new faces together."], "on_the_method": {"known_error": "None applies, since it gives no value."}}, "run_times": {"this_property": ["The learned potential PET-OMat, first guess at the structure, which DFT may not use (28 atoms): 10 s on 4 vCPUs (AMD EPYC).", "The learned potential PET-OMat, screening and relaxations of candidate slabs, 7 runs: from 2.2 min (at most 128 atoms, 1 face) to 8.0 min (at most 128 atoms, 9 faces) on 16 vCPUs, summing to 34 min.", "r²SCAN single point, 22 runs: from 17 s (56 atoms, 18 k-points) to 12 min (168 atoms, 25 k-points, cell with vacuum) on 16 vCPUs (AMD EPYC), summing to 72 min.", "r²SCAN single point, 5 runs (28 atoms): from 23 s (32 k-points) to 46 s (42 k-points) on 4 vCPUs, summing to 3.0 min.", "r²SCAN relaxation in a fixed cell, 4 runs (cell with vacuum): from 94 s (112 atoms, 4 k-points, 8 steps) to 4.0 min (168 atoms, 6 k-points, 8 steps) on 16 vCPUs (AMD EPYC), summing to 11 min.", "r²SCAN single point with band energies (168 atoms, 9 k-points, bands at 12 k-points, cell with vacuum): 5.2 min on 16 vCPUs (AMD EPYC).", "r²SCAN single point with band energies, 2 runs (28 atoms, bands at 1 k-point): 17 s (18 k-points) and 19 s (3×3×3 k-mesh) on 4 vCPUs (AMD EPYC).", "HSE06 single point with band energies (28 atoms, 18 k-points, bands at 1 k-point): 24 s on 16 vCPUs (Intel Xeon).", "HSE06 single point (112 atoms, 4 k-points, cell with vacuum): 88 min on 32 vCPUs (AMD EPYC).", "Together these used 80 vCPU-hours.", "These runs were for 9 cuts of its faces together."]}}